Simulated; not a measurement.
{"formula": "Eu4Bi2O", "space_group": "I4/mmm", "property": "band gap", "method": {"name": "HSE06, without phonons or spin–orbit coupling", "program": "dft", "known_error": "In our tests HSE06 and r²SCAN disagreed on which magnets are half-metals, as on Co₂MnSi and Co₂FeSi, and we have no test of one spin's gap against measurement."}, "notes": ["HSE06 exaggerates a metal's splitting of the spins, and can make a half-metal of one that really has no such gap, or no moments.", "The calculation keeps the crystal's symmetry, so it could miss a gap that needs orbitals or charges to order, or atoms to pair.", "The remaining notes are on the crystal's structure and ground state.", "r²SCAN can make the volume of a compound of divalent Eu 5% too small."], "caution": "The crystal's structure or ground state is in some doubt; see the notes after the results.", "values": {"band_gap_eV": 0.0, "gap_of_one_spin_eV": 1.29}, "structure": {"cell": {"a": 4.887, "c": 16.964}, "sites": [["Eu", "4c", 0, 0.5, 0], ["Eu", "4e", 0, 0, 0.1639], ["Bi", "4e", 0, 0, 0.3603], ["O", "2a", 0, 0, 0]], "relaxed_in": "r²SCAN+rVV10", "starting_structure": "a calculated one from the Materials Project"}, "ground_state": {"method": "r²SCAN+rVV10", "program": "dft", "energy_above_hull_meV_per_atom": 0, "band_gap_eV": 0.0, "band_gap_with_spin_orbit_eV": 0.0, "magnetic_order": "ferromagnetic", "kind_of_order_is_decided_in_this_method": false}, "notes_on_the_results": {"notes": ["The bands touch, cross or nearly do, so any gap is under 0.05 eV.", "The band edges aren't followed once the gap has closed, so how far the bands overlap or have crossed is unknown.", "It is a half-metal in HSE06: the minority spin has a gap of 1.29 eV, with the Fermi level about 0.7 eV above the gap's lower edge.", "In r²SCAN+rVV10 it is a half-metal too.", "The remaining notes are on the crystal's structure and ground state.", "The magnetic order is undecided, since the lowest states are too close to rank with confidence.", "r²SCAN puts europium's filled 4f states too high, which often closes a gap, and then makes its magnetic order unreliable. In that functional the crystal's electrons nearly fill whole bands, so the real one may well be a semiconductor.", "Spin–orbit coupling takes the ground state's density of states at the Fermi level from 0.07 to 0.17 per eV per atom.", "r²SCAN+rVV10 can choose the wrong magnetic order in a metal."]}, "run_times": {"this_property": ["HSE06 single point with band energies, 2 runs (7 atoms, 72 k-points, bands at 7 k-points, spin-polarised): 4.0 to 4.8 min each on 16 vCPUs (AMD EPYC).", "PBEsol+U single point, 2 runs (7 atoms, 3×3×3 k-mesh, spin-polarised): 7 to 8 s each on 4 vCPUs (AMD EPYC).", "PBEsol+U search for the lowest filling of the orbitals (7 atoms, 3×3×3 k-mesh, spin-polarised, light settings): 13 s on 4 vCPUs (AMD EPYC).", "Together these used 2.4 vCPU-hours."]}}